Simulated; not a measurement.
{"formula": "AsTeCl", "space_group": "P3m1", "property": "one free layer's structure and bands, and the energy to peel it off the crystal", "method": {"name": "r²SCAN+rVV10", "program": "dft", "known_error": "In our tests its exfoliation energies lay within the wide scatter of measurements for three crystals and 35% under the one measurement for a fourth, the gaps of 11 monolayers were on average a fifth narrower than tunnelling spectra give on a substrate (which itself narrows them), and the ionisation energies of three dichalcogenides were within 0.15 eV of the usual values on a substrate, so that with the narrow gaps their affinities came out 0.4 to 0.6 eV too large, while wide-gap BN's ionisation energy was 1.5 eV too small."}, "notes": ["A layer's two faces differ, and the crystal's layers all point one way, so the free layer's energy includes that of the field across it, which the crystal lacks.", "The layer is polar, so its ionisation energies and affinities are for its lower face and then its upper one, by the heights in its structure.", "The layer's values leave out spin–orbit coupling, which can narrow a gap by several tenths of an eV, and move its edges, where they have Te states.", "The shortest contact between the crystal's layers is Te–Cl.", "The layer was relaxed with about 14 Å of vacuum between its images, keeping its symmetry, and wasn't tested for distortions or unstable vibrations. Its cell is converged to about 0.3% by its stress, with any steps made between relaxations in fixed cells.", "The space group and the ground state are the bulk crystal's, as are the sizes of the errors in the later notes, though their warnings about the method hold for the layer too.", "The remaining notes are on the crystal's structure and ground state.", "The gap in r²SCAN+rVV10 is typically 20 to 30% too narrow, by our tests.", "With spin–orbit coupling a gap in r²SCAN+rVV10 is usually too narrow, so it needn't be nearer the real one than the gap without."], "caution": "Some of these results are doubtful; see the notes after them.", "structure": {"free_layer": {"layer_group_in_its_standard_setting": "p3m1", "cell": {"a": 3.892, "b": 3.892, "gamma": 120.0}, "columns": ["element", "x", "y", "height_Å"], "atoms": [["As", 0.0, 0.0, -0.035], ["Te", 0.6667, 0.3333, 1.573], ["Cl", 0.3333, 0.6667, -1.573]], "relaxed_in": "r²SCAN+rVV10"}, "bulk_crystal": {"cell": {"a": 3.892, "c": 6.114}, "sites": [["As", "1a", 0, 0, 0], ["Te", "1b", "1/3", "2/3", 0.2601], ["Cl", "1c", "2/3", "1/3", 0.7294]], "relaxed_in": "r²SCAN+rVV10", "starting_structure": "a calculated one from the Alexandria database"}}, "values": {"exfoliation_energy_meV_per_Å2": 24.4, "exfoliation_energy_meV_per_atom": 107, "layer_band_gap_eV": 1.95, "layer_gap_is_direct": false, "layer_least_direct_gap_eV": 2.28, "layer_valence_top_at": "a point 0.3 of the way from Γ to K", "layer_conduction_bottom_at": "Γ", "layer_ionisation_energy_eV": [7.26, 5.54], "layer_electron_affinity_eV": [5.31, 3.59], "layer_step_in_vacuum_level_eV": 1.72, "layer_magnetic_order": "none", "layer_thickness_between_outermost_nuclei_Å": 3.15, "layer_strain_when_freed_percent": 0.0, "layer_spacing_in_the_crystal_Å": 6.11, "shortest_contact_between_layers_Å": 3.64}, "ground_state": {"method": "r²SCAN+rVV10", "program": "dft", "energy_above_hull_meV_per_atom": 0, "magnetic_order": "none"}, "notes_on_the_results": {"notes": ["Where the edges lie is less sure than the gap, since other valleys may come close.", "The layer's gap in HSE06 isn't given, since that is set up only for a layer with a gap of its own whose two faces' vacuum levels differ by under 0.5 eV.", "In the DFT code's r²SCAN+rVV10, with no dipole correction, the layer's gap is 1.77 eV with spin–orbit coupling and 1.95 eV without. Without the dipole correction, the field of the layer's images can move both these results, so neither can be set against the 1.95 eV that it has with that correction.", "The gap with spin–orbit coupling isn't given as a value, since its run lacks a dipole correction."]}, "run_times": {"this_property": ["r²SCAN+rVV10 single point, 8 runs (3 atoms): from 4 s (36 k-points, cell with vacuum) to 8 s (180 k-points) on 4 vCPUs (Intel Xeon), summing to 48 s.", "r²SCAN+rVV10 relaxation in a fixed cell, 2 runs (3 atoms, 36 k-points, cell with vacuum): 7 s (5 steps) and 11 s (6 steps) on 4 vCPUs (Intel Xeon).", "r²SCAN+rVV10 single point with band energies, 4 runs (3 atoms, 36 k-points, cell with vacuum): from 12 s (bands at 56 k-points) to 15 s (bands at 66 k-points) on 4 vCPUs (Intel Xeon), summing to 56 s.", "r²SCAN+rVV10+SOC single point with band energies (3 atoms, 36 k-points, bands at 13 k-points, cell with vacuum): 14 s on 4 vCPUs (Intel Xeon).", "r²SCAN+rVV10+SOC single point with band energies (3 atoms, 36 k-points, with a search for the band edges over many further k-points, cell with vacuum): 7 s on 16 vCPUs (Intel Xeon).", "Together these used 11 vCPU-minutes."]}}